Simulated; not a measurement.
{"formula": "Nb5Ga3", "space_group": "I4/mcm", "property": "relaxed structure and ground state", "method": {"name": "PBE", "program": "VASP 6.6.1", "in_general": "The crystal is relaxed with density functional theory in VASP, a plane-wave PAW code, using PBE, a GGA functional, with spin. DFT starts from a learned potential's guess (PET-MAD or PET-OMat) where that lies near the starting structure, and from the starting structure too where the guess goes far. A few collinear magnetic orders are tried wherever a moment survives, and the relaxation keeps the starting symmetry unless such an order lowers it. All this is at 0 K, for perfectly ordered crystals, without zero-point energy, spin–orbit coupling, a Hubbard U or long-range dispersion forces. VASP gives the energies, forces and stresses, and our own optimiser moves the atoms and the cell, with the stress corrected for the finite cutoff."}, "structure": {"cell": {"a": 10.356, "c": 5.08}, "sites": [["Nb", "4b", 0, 0.5, 0.25], ["Nb", "16k", 0.0762, 0.2215, 0], ["Ga", "4a", 0, 0, 0.25], ["Ga", "8h", 0.1654, 0.6654, 0]], "relaxed_in": "PBE", "starting_structure": "a calculated one from the Alexandria database", "before_relaxation": {"space_group": "I4/mcm", "cell": {"a": 10.311, "c": 5.068}, "sites": [["Nb", "4b", 0, 0.5, 0.25], ["Nb", "16k", 0.0754, 0.2207, 0], ["Ga", "4a", 0, 0, 0.25], ["Ga", "8h", 0.1652, 0.6652, 0]]}}, "values": {"volume_Å3_per_atom": 17.03, "density_g_per_cm3": 8.21, "formation_energy_eV_per_atom": -0.335, "band_gap_eV": 0.0, "magnetic_order": "none"}, "notes_on_the_results": {"notes": ["Relaxed Nb₅Ga₃: space group I4/mcm, 16 atoms in the primitive cell, 17.03 Å³ per atom, 8.21 g/cm³", "Neighbours: Nb1 has 10 Nb (2 at 2.54 and 8 at 3.25 Å) and 4 Ga at 2.73 Å. Nb2 has 6 Ga (3 at 2.74, 1 at 2.76 and 2 at 2.95 Å) and 9 Nb at 2.96 to 3.43 Å. Ga1 has 2 Ga at 2.54 Å and 8 Nb at 2.74 Å. Ga2 has 10 Nb at 2.73 to 2.95 Å.", "Formation energy: −0.335 eV per atom, from bcc Nb (space group Im-3m) and α-Ga (space group Cmce).", "Magnetism: no moments. No lower state came from starting with parallel spins.", "Band gap (PBE): none, so it is a metal. The density of states at the Fermi level, averaged over about 0.1 eV, is 0.60 per eV per atom."]}, "run_times": {"this_calculation": ["The learned potential PET-MAD, first guess at the structure, which DFT may not use (16 atoms): 9 s on 4 vCPUs (Intel Xeon).", "VASP, PBE single point, 4 runs (16 atoms): from 58 s (24 k-points, spin-polarised, light settings) to 1.8 min (81 k-points, spin-polarised, light settings) on 32 vCPUs (AMD EPYC), summing to 5.5 min.", "The learned potential PET-OMat, finite-difference Hessian to precondition DFT's relaxation (16 atoms): 9 s on 4 vCPUs (Intel Xeon).", "VASP, PBE relaxation (16 atoms, 81 k-points, 3 steps): 2.9 min on 32 vCPUs (AMD EPYC).", "VASP, PBE single point with band energies (16 atoms, 160 k-points, bands at 67 k-points): 3.4 min on 32 vCPUs (AMD EPYC).", "Together these used 6.3 vCPU-hours."]}}